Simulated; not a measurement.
{"formula": "Ca2Cu3O5", "space_group": "Cmmm", "property": "altermagnetism and spin splitting", "method": {"name": "r²SCAN", "program": "dft", "known_error": "Its classing of a given order agreed with a second analysis for all 137 antiferromagnets in our tests, so it is as sure as the calculated order and structure."}, "notes": ["The remaining notes are on the crystal's structure and ground state.", "r²SCAN can choose the wrong magnetic order, or give one to a crystal that really has none."], "caution": "The crystal's structure or ground state is in some doubt; see the notes after the results.", "structure": {"cell": {"a": 3.857, "b": 19.075, "c": 3.193}, "sites": [["Ca", "4i", 0, 0.1005, 0], ["Cu", "2c", 0.5, 0, 0.5], ["Cu", "4j", 0, 0.3004, 0.5], ["O", "2d", 0, 0, 0.5], ["O", "4j", 0, 0.2, 0.5], ["O", "4j", 0, 0.3999, 0.5]], "relaxed_in": "r²SCAN", "starting_structure": "a calculated one, made by putting other elements into a structure from the Materials Project or the Crystallography Open Database and relaxing it with the learned potential PET-OMat"}, "values": {"is_altermagnet": false, "largest_spin_moment_within_a_sphere_μB": 0.51}, "ground_state": {"method": "r²SCAN", "program": "dft", "energy_above_hull_meV_per_atom": 28, "magnetic_order": "antiferromagnetic"}, "notes_on_the_results": {"notes": ["In the calculated order, spins are opposed in half of the Cu2–Cu2 pairs at 2.72 Å and in all of the Cu1–Cu1 pairs at 3.19 Å. An element's sites are numbered as they come in the structure. The real crystal's pattern can be another.", "It isn't an altermagnet, since a translation takes one spin's atoms to the other's, which makes the two spins' bands the same at every k-point. None of the orders that were searched is one.", "The remaining notes are on the crystal's structure and ground state.", "Learned potentials relaxed some other structures of this formula and put them higher, and DFT didn't calculate them, so one may still be lower.", "Without a U, the gap in r²SCAN of a compound with moments on an open d shell can be several times too narrow."]}}